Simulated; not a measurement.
{"formula": "RuSb", "space_group": "Pnma", "property": "electric field gradients and quadrupole couplings", "method": {"name": "r²SCAN", "program": "dft", "known_error": "In our tests on 74 crystals, 83 quadrupole couplings of various elements lay typically 10% from the measured ones, and within 25% four times in five, though small ones can be far off."}, "notes": ["The gradients are for atoms at rest. Vzz is the tensor's principal value of largest size. A coupling is the size of eQVzz/h, for the isotope's tabulated quadrupole moment Q (Stone, IAEA, INDC(NDS)-0833, 2021).", "Spin–orbit coupling is left out, which can move the gradients at and beside Sb. In our tests it moved some heavy elements' by next to nothing, and Bi's in Bi₂Se₃ by over half."], "caution": "Some of these results are doubtful; see the notes after them.", "structure": {"cell": {"a": 5.885, "b": 3.807, "c": 6.607}, "sites": [["Ru", "4c", 0.0049, 0.25, 0.2077], ["Sb", "4c", 0.2008, 0.25, 0.5818]], "relaxed_in": "r²SCAN", "starting_structure": "a measured one from the Crystallography Open Database"}, "values": {"sites": {"Ru": {"Vzz_1e21_V_per_m2": 5.18, "asymmetry": 0.27, "isotope": "101Ru", "quadrupole_coupling_size_MHz": 57.7, "highest_NQR_line_MHz": 17.1}, "Sb": {"Vzz_1e21_V_per_m2": -11.9, "asymmetry": 0.81, "Vzz_axis": "towards a neighbouring Ru", "isotope": "121Sb", "quadrupole_coupling_size_MHz": 156, "highest_NQR_line_MHz": 42.5}}}, "ground_state": {"method": "r²SCAN", "program": "dft", "energy_above_hull_meV_per_atom": 65, "magnetic_order": "none"}, "notes_on_the_results": {"notes": ["By Löwdin's projections, Sb's p orbital along the axis of Vzz holds 1.13 electrons, and the two across it 1.04 each on average. These counts move charge from anions to cations, so they compare only between sites with like neighbours, and to about 0.03 electron. So small an imbalance says little about the gradient.", "At Ru, a coarser mesh of k-points may change the gradient by up to a quarter, or by 0.04 × 10²¹ V/m² where it is small.", "Where the asymmetry is near 1, Vzz's sign and axis say little."]}, "run_times": {"this_property": ["r²SCAN single point with electric field gradients, 2 runs (8 atoms): 10 s (1,232 k-points) and 35 s (2,700 k-points) on 16 vCPUs (AMD EPYC).", "r²SCAN single point (8 atoms, 600 k-points): 18 s on 4 vCPUs (AMD EPYC).", "Together these used 13 vCPU-minutes."]}}